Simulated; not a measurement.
{"property": "hyperfine couplings of a paramagnetic defect, as ESR and ENDOR would see them", "host": "bixbyite Y₂O₃", "formula": "Y2O3", "defect": "Al on a site of Y next to N on a site of O", "symbol": "Al_Y–N_O", "charge": 0, "spin_S": "1/2", "lies_on": "site 2 of Y's 2 kinds (6 O at a mean 2.28 Å in the crystal)", "method": "Every coupling is calculated by DFT, and not measured, in the plane-wave PAW program VASP 6.6.1 (a patched build), with the tensors as in Szász, Hornos, Marsman and Gali (Phys. Rev. B 88, 075202). Each is under its method's name: the screened hybrid HSE06; DD-PBE0, an unscreened hybrid with a share of 1/ε∞ = 0.267 of exact exchange (with ε∞ from r²SCAN in our DFT code); the meta-GGA r²SCAN; or the GGA PBEsol. With less exact exchange a trapped carrier tends to spread further. The cell has 160 sites, on r²SCAN's lattice from our DFT code, with the Γ point alone, a cutoff of 400 eV and the PAW files Al_GW, N, O and Y_sv. The starting structure and the spin came from an earlier search over sites, shapes and spins, in r²SCAN and HSE06 in our DFT code. HSE06 relaxed it at that spin, aiming at forces under 0.05 eV/Å. Each method was then made self-consistent at that one structure and spin, from HSE06's orbitals. The contact term includes VASP's perturbative term for the core's polarisation at N and O, which VASP finds with a GGA's potential in every method. It leaves out the frozen core's polarisation at Al and Y. The calculation is scalar-relativistic, with no spin–orbit coupling, and so has no g shift and no orbital term. It has no vibrations either. Nuclear spins, moments and abundances are from EasySpin's table, after Stone (IAEA INDC(NDS)-0658 and 0650).", "lab_check": "For nuclei other than transition-metal guests' own, the method passed its check against 73 measured couplings of 45 centres: HSE06's median error in a coupling's size was 7%, with 65 within 30%. DD-PBE0's was 7%, r²SCAN's 10% and PBEsol's 19%. HSE06's median error in 16 measured quadrupole couplings' sizes was 8%, and 58 of 71 centres had the point group of their source's model. Signs weren't checked, and many of the measured values were read from abstracts or from others' tables. Another 8 measured centres have no finished calculation.", "known_error": "In tests in HSE06 on a few centres, the largest coupling of the atom with the most spin changed by up to 7% in a cell twice as large (5 centres, in SiC, AlN, Si₃N₄ and HfO₂), by up to 3% with a higher cutoff and finer grids (9 centres), and by under 1% when relaxed further (10). In the first two of those tests, weaker couplings changed by up to 11% and 6%. All of those were at the Γ point. For five more centres in smaller cells of InGaZnO₄, In₂O₃ and ZnO, three of them at a mean-value point, the higher cutoff and finer grids changed none by over 4%. In narrower gaps the spin reaches further, and the errors are larger: for Se⁺ in Si, in PBEsol, 512 sites on a mesh changed the nearest Si's coupling by about 20%, and a weaker one by over a factor of two. Each PAW file was tested on a few small radicals or free ions, against all-electron X2C in PySCF in the same functional, with the coupling's operator by our own code. Each isotope below has VASP's error in a for the worst test with s-like spin, and for the worst with pure p or d spin, whose a comes from polarisation alone, where there was such a test. Those errors are percentages of the all-electron HSE06 value, and a positive one lies on the side away from zero. With p or d spin, much of r²SCAN's and PBEsol's difference from HSE06 in a is this error in the core's treatment, so b and the atoms' spins compare the functionals more fairly. The field gradients weren't tested in that way. Quadrupole couplings of B, Zn, Ga, Ge and In may be somewhat off. Searching 61 defects again, with three times the random moves, found a lower state at 7 of their 183 stable charges (4%).", "definitions": "Couplings are for H = S·A·I, with the state's whole spin S, and include the sign of the isotope's magnetic moment. The isotropic part a is the contact term. The axial part b is half of the dipolar principal value of largest size, so an axial tensor has a + 2b along its axis and a − b across it. At g = 2, 28.0 MHz splits a line by 1 mT. Vzz is the electric field gradient's principal value of largest size, and η is |Vxx − Vyy|/|Vzz|. In the methods other than HSE06, b and Vzz are from the principal values whose axes lie nearest to HSE06's. An atom's spin is the net spin, in electrons, of all the space that is nearer to it than to any other atom, so a vacancy's is shared among its neighbours. The parts by angular momentum are those within its PAW sphere, which misses much of a diffuse orbital and can take in some of a neighbour's. Places are in Å from the defect's middle. They and the axes are in the Cartesian frame of the primitive cell below. A small v is a vacancy.", "notes": ["The quadrupole coupling of Al may be somewhat too small, through its PAW file."], "structure_in_HSE06": {"in_words": "One Al lies 0.33 Å from a 6-fold site of Y, with 3 O at 1.84 to 1.88 Å and 1 N at 1.95 Å. One N lies 0.54 Å from a 4-fold site of O, with 1 Al at 1.95 Å, 3 Y at 2.46 to 2.56 Å and 7 O at 2.83 to 3.17 Å. Those two atoms are 1.95 Å apart.", "atoms_as_element_x_y_z_spin": ["Al 0.40 0.58 0.67 0.00", "N -0.40 -0.58 -0.67 0.87", "O 1.59 -0.37 1.70 0.00", "O 1.55 1.55 -0.42 0.02", "O -0.49 1.73 1.87 0.00", "Y 0.46 -2.45 -2.03 0.00", "Y -2.21 0.62 -2.01 0.00", "Y -2.23 -2.10 0.30 0.02", "O -1.27 -1.11 1.98 0.05", "O -1.36 2.30 -0.91 0.01", "O -0.84 -3.67 -0.57 0.01", "O 1.56 -0.84 -3.11 0.02", "O -3.58 -0.51 -0.57 0.00"]}, "spin_on_all_atoms_by_element": {"HSE06": {"Al": -0.01, "N": 0.87, "O": 0.11, "Y": 0.02}, "DD-PBE0": {"Al": -0.01, "N": 0.88, "O": 0.11, "Y": 0.02}, "r²SCAN": {"Al": -0.01, "N": 0.86, "O": 0.13, "Y": 0.02}, "PBEsol": {"Al": -0.01, "N": 0.8, "O": 0.18, "Y": 0.02}}, "isotopes": {"¹⁴N": {"I": "1", "γ/2π_MHz/T": 3.078, "Q_barn": 0.02044, "natural_abundance_percent": 99.632, "tests_on_radicals": {"with s-like spin": {"all_electron_a_in_HSE06_MHz": 127, "VASP's_error_percent": {"HSE06": 2, "r²SCAN": 13, "PBEsol": 5}}, "with pure p spin": {"all_electron_a_in_HSE06_MHz": 26.2, "VASP's_error_percent": {"HSE06": 6, "r²SCAN": 67, "PBEsol": 22}}, "VASP's_error_in_b_in_HSE06_percent": 3}}, "²⁷Al": {"I": "5/2", "γ/2π_MHz/T": 11.103, "Q_barn": 0.1466, "natural_abundance_percent": 100.0, "tests_on_radicals": {"with s-like spin": {"all_electron_a_in_HSE06_MHz": 640, "VASP's_error_percent": {"HSE06": -1, "r²SCAN": -5, "PBEsol": 0}}, "with pure p spin": {"all_electron_a_in_HSE06_MHz": -118, "VASP's_error_percent": {"HSE06": 4, "r²SCAN": 11, "PBEsol": -4}}, "VASP's_error_in_b_in_HSE06_percent": 0}}, "¹⁷O": {"I": "5/2", "γ/2π_MHz/T": -5.774, "Q_barn": -0.0256, "natural_abundance_percent": 0.038, "tests_on_radicals": {"with s-like spin": {"all_electron_a_in_HSE06_MHz": -275, "VASP's_error_percent": {"HSE06": 3, "r²SCAN": 15, "PBEsol": 6}}, "with pure p spin": {"all_electron_a_in_HSE06_MHz": -58.8, "VASP's_error_percent": {"HSE06": 5, "r²SCAN": 69, "PBEsol": 19}}, "VASP's_error_in_b_in_HSE06_percent": 2}}, "⁸⁹Y": {"I": "1/2", "γ/2π_MHz/T": -2.095, "natural_abundance_percent": 100.0, "tests_on_radicals": {"with pure d spin": "none", "with s-like spin": {"all_electron_a_in_HSE06_MHz": -782, "VASP's_error_percent": {"HSE06": 3, "r²SCAN": 4, "PBEsol": 3}}, "VASP's_error_in_b_in_HSE06_percent": 8}}}, "about_the_shells": "No symmetry was imposed on the runs. The approximate point group has those of the crystal's operations that keep the nearby atoms within 0.07 Å (0.2 Å in a flexible network, if its bonds match), and the main spins and their couplings within 15%, in HSE06 or on a mesh if one was run. Spins and tensors are averaged over it, since the supercell and its k-point often have less symmetry than the defect. Where they split like nuclei by more than that, the group found is too low. A shell is the nuclei of one element that lie about as far from the defect's middle and whose principal values match within about 5% of the largest, by symmetry or by chance. Its values are their mean, and its place, neighbours and axis are those of one of them. Only the defect's own atoms, those with the most spin and the most strongly coupled are given, and none that lies nearly as close to the defect's image in the next cell. The values are for one frozen structure, whose spin can be gathered on fewer atoms than ESR finds. A real centre that hops or tunnels between like distortions shows their average, and one on another of the host's sites may differ.", "approximate_point_group": "C1", "shells": [{"nucleus": "¹⁴N", "count": 1, "role": "the defect's own and the one with the most spin in HSE06", "place_Å": "-0.40 -0.58 -0.67", "neighbours": "1 Al at 1.95 Å and 3 Y at 2.46 to 2.56 Å", "spin_on_each_atom": {"HSE06": 0.875, "DD-PBE0": 0.878, "r²SCAN": 0.858, "PBEsol": 0.797}, "spin_in_its_sphere_in_HSE06": {"s": 0.018, "p": 0.528}, "isotropic_a_MHz": {"HSE06": 18.9, "DD-PBE0": 19.1, "r²SCAN": 43.8, "PBEsol": 16.3}, "core's_part_of_a_in_HSE06_MHz": -37.7, "axial_b_MHz": {"HSE06": 36.9, "DD-PBE0": 37.0, "r²SCAN": 36.9, "PBEsol": 33.3}, "principal_values_in_HSE06_MHz": [92.7, -18.4, -17.6], "axis_of_b_in_HSE06": "-0.43 -0.52 0.74", "quadrupole_coupling_eQVzz/h_MHz": {"HSE06": 5.89, "DD-PBE0": 5.91, "r²SCAN": 5.76, "PBEsol": 5.39}, "η_in_HSE06": 0.27}, {"nucleus": "²⁷Al", "count": 1, "role": "the defect's own", "place_Å": "0.40 0.58 0.67", "from_the_nearest_atom_with_the_most_spin_Å": 1.95, "neighbours": "3 O at 1.84 to 1.88 Å and 1 N at 1.95 Å", "spin_on_each_atom": {"HSE06": -0.005, "DD-PBE0": -0.005, "r²SCAN": -0.007, "PBEsol": -0.005}, "spin_in_its_sphere_in_HSE06": {"s": -0.004, "p": -0.004, "d": 0.001}, "isotropic_a_MHz": {"HSE06": -35.3, "DD-PBE0": -35.6, "r²SCAN": -36.8, "PBEsol": -33.8}, "axial_b_MHz": {"HSE06": -0.69, "DD-PBE0": -0.69, "r²SCAN": -0.59, "PBEsol": -0.75}, "principal_values_in_HSE06_MHz": [-36.7, -35.1, -34.2], "axis_of_b_in_HSE06": "0.88 -0.46 0.14", "quadrupole_coupling_eQVzz/h_MHz": {"HSE06": -5.63, "DD-PBE0": -5.65, "r²SCAN": -5.44, "PBEsol": -5.4}, "η_in_HSE06": 0.3}, {"nucleus": "¹⁷O", "count": 1, "place_Å": "-1.27 -1.11 1.98", "from_the_nearest_atom_with_the_most_spin_Å": 2.83, "neighbours": "3 Y at 2.17 to 2.20 Å", "spin_on_each_atom": {"HSE06": 0.046, "DD-PBE0": 0.045, "r²SCAN": 0.054, "PBEsol": 0.076}, "spin_in_its_sphere_in_HSE06": {"s": 0.002, "p": 0.039}, "isotropic_a_MHz": {"HSE06": -12.6, "DD-PBE0": -12.6, "r²SCAN": -15.4, "PBEsol": -10.2}, "core's_part_of_a_in_HSE06_MHz": 6.42, "axial_b_MHz": {"HSE06": -7.73, "DD-PBE0": -7.52, "r²SCAN": -8.91, "PBEsol": -11.6}, "principal_values_in_HSE06_MHz": [-28.1, -4.96, -4.78], "axis_of_b_in_HSE06": "-0.49 -0.34 0.80", "quadrupole_coupling_eQVzz/h_MHz": {"HSE06": 0.75, "DD-PBE0": 0.77, "r²SCAN": 0.9, "PBEsol": 0.97}, "η_in_HSE06": 0.81}, {"nucleus": "⁸⁹Y", "count": 1, "place_Å": "-2.23 -2.10 0.30", "from_the_nearest_atom_with_the_most_spin_Å": 2.56, "neighbours": "5 O at 2.17 to 2.36 Å and 1 N at 2.56 Å", "spin_on_each_atom": {"HSE06": 0.022, "DD-PBE0": 0.022, "r²SCAN": 0.021, "PBEsol": 0.021}, "spin_in_its_sphere_in_HSE06": {"s": 0.002, "p": 0.017, "d": 0.015, "f": 0.005}, "isotropic_a_MHz": {"HSE06": -12.5, "DD-PBE0": -12.8, "r²SCAN": -11.7, "PBEsol": -7.55}, "axial_b_MHz": {"HSE06": -3.72, "DD-PBE0": -3.75, "r²SCAN": -4.01, "PBEsol": -3.52}, "principal_values_in_HSE06_MHz": [-20.0, -8.85, -8.8], "axis_of_b_in_HSE06": "0.71 0.59 -0.39"}, {"nucleus": "¹⁷O", "count": 1, "place_Å": "1.56 -0.84 -3.11", "from_the_nearest_atom_with_the_most_spin_Å": 3.14, "neighbours": "4 Y at 2.23 to 2.34 Å", "spin_on_each_atom": {"HSE06": 0.019, "DD-PBE0": 0.018, "r²SCAN": 0.022, "PBEsol": 0.027}, "spin_in_its_sphere_in_HSE06": {"s": 0.001, "p": 0.015}, "isotropic_a_MHz": {"HSE06": -6.22, "DD-PBE0": -6.22, "r²SCAN": -7.63, "PBEsol": -5.75}, "core's_part_of_a_in_HSE06_MHz": 2.47, "axial_b_MHz": {"HSE06": -3.15, "DD-PBE0": -3.1, "r²SCAN": -3.76, "PBEsol": -4.19}, "principal_values_in_HSE06_MHz": [-12.5, -3.09, -3.05], "axis_of_b_in_HSE06": "-0.65 0.33 0.68", "quadrupole_coupling_eQVzz/h_MHz": {"HSE06": 0.79, "DD-PBE0": 0.79, "r²SCAN": 0.88, "PBEsol": 0.84}, "η_in_HSE06": 0.7}, {"nucleus": "¹⁷O", "count": 1, "place_Å": "1.55 1.55 -0.42", "from_the_nearest_atom_with_the_most_spin_Å": 2.9, "neighbours": "1 Al at 1.85 Å and 3 Y at 2.33 to 2.41 Å", "spin_on_each_atom": {"HSE06": 0.018, "DD-PBE0": 0.018, "r²SCAN": 0.021, "PBEsol": 0.025}, "spin_in_its_sphere_in_HSE06": {"s": 0.001, "p": 0.015}, "isotropic_a_MHz": {"HSE06": -5.54, "DD-PBE0": -5.59, "r²SCAN": -6.61, "PBEsol": -4.31}, "core's_part_of_a_in_HSE06_MHz": 2.51, "axial_b_MHz": {"HSE06": -3.29, "DD-PBE0": -3.24, "r²SCAN": -3.89, "PBEsol": -4.2}, "principal_values_in_HSE06_MHz": [-12.1, -2.28, -2.24], "axis_of_b_in_HSE06": "0.58 0.71 0.40", "quadrupole_coupling_eQVzz/h_MHz": {"HSE06": -1.63, "DD-PBE0": -1.62, "r²SCAN": -1.46, "PBEsol": -1.45}, "η_in_HSE06": 0.53}, {"nucleus": "⁸⁹Y", "count": 1, "place_Å": "0.46 -2.45 -2.03", "from_the_nearest_atom_with_the_most_spin_Å": 2.46, "neighbours": "5 O at 2.23 to 2.34 Å and 1 N at 2.46 Å", "spin_on_each_atom": {"HSE06": -0.004, "DD-PBE0": -0.004, "r²SCAN": -0.006, "PBEsol": -0.004}, "spin_in_its_sphere_in_HSE06": {"s": -0.001, "p": -0.004, "d": -0.004, "f": 0.001}, "isotropic_a_MHz": {"HSE06": 6.09, "DD-PBE0": 6.17, "r²SCAN": 7.26, "PBEsol": 5.65}, "axial_b_MHz": {"HSE06": -0.27, "DD-PBE0": -0.28, "r²SCAN": -0.26, "PBEsol": -0.19}, "principal_values_in_HSE06_MHz": [6.55, 6.16, 5.55], "axis_of_b_in_HSE06": "-0.01 0.96 -0.29"}, {"nucleus": "¹⁷O", "count": 1, "place_Å": "-3.30 -3.29 1.85", "from_the_nearest_atom_with_the_most_spin_Å": 4.69, "neighbours": "4 Y at 2.22 to 2.31 Å", "spin_on_each_atom": {"HSE06": 0.007, "DD-PBE0": 0.006, "r²SCAN": 0.009, "PBEsol": 0.013}, "spin_in_its_sphere_in_HSE06": {"p": 0.006}, "isotropic_a_MHz": {"HSE06": -3.77, "DD-PBE0": -3.73, "r²SCAN": -4.38, "PBEsol": -4.29}, "core's_part_of_a_in_HSE06_MHz": 0.95, "axial_b_MHz": {"HSE06": -1.3, "DD-PBE0": -1.25, "r²SCAN": -1.6, "PBEsol": -2.12}, "principal_values_in_HSE06_MHz": [-6.37, -2.53, -2.42], "axis_of_b_in_HSE06": "-0.41 -0.63 0.66", "quadrupole_coupling_eQVzz/h_MHz": {"HSE06": 0.86, "DD-PBE0": 0.86, "r²SCAN": 0.89, "PBEsol": 0.87}, "η_in_HSE06": 0.96}], "agreement_between_methods": {"about": "Each is against HSE06. The overlap is 1 − Σ|s − s′|/Σ(|s| + |s′|) over all atoms, and is 1 where their spins are the same. The counts and the mean are over the shells above that have a principal value of 5 MHz or more in HSE06, and the mean is of the changes' sizes, in the principal value whose axis lies nearest to that of HSE06's largest. DD-PBE0 has nearly HSE06's share of exact exchange in this host, so their agreement is little test.", "DD-PBE0": {"overlap_of_the_atoms'_spins": 1.0, "shells_with_the_same_sign_of_a": "8 of 8", "same_strongest_shell": true, "mean_change_in_the_largest_principal_value_percent": 1}, "r²SCAN": {"overlap_of_the_atoms'_spins": 0.98, "shells_with_the_same_sign_of_a": "8 of 8", "same_strongest_shell": true, "mean_change_in_the_largest_principal_value_percent": 16}, "PBEsol": {"overlap_of_the_atoms'_spins": 0.92, "shells_with_the_same_sign_of_a": "8 of 8", "same_strongest_shell": true, "mean_change_in_the_largest_principal_value_percent": 15}}, "host_crystal": {"space_group": "Ia-3", "primitive_cell_Å": ["5.3045 5.3045 5.3045", "5.3045 -5.3045 -5.3045", "-5.3045 5.3045 -5.3045"], "supercell_matrix": [[-1, 1, 0], [0, -1, 1], [1, 2, 1]], "nearest_image_Å": 15}, "run_times": ["a rough start in PBEsol or PBEsol+U, an HSE06 relaxation, and the couplings in HSE06 and then in the three other methods, in VASP (160 atoms): 6,442 s on 32 vCPUs (AMD EPYC)."]}